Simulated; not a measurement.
{"formula": "Y2Ag6Al", "space_group": "P-3m1", "property": "electric field gradients and quadrupole couplings", "method": {"name": "r²SCAN", "program": "dft", "known_error": "In our tests on 74 crystals, 83 quadrupole couplings of various elements lay typically 10% from the measured ones, and within 25% four times in five, though small ones can be far off."}, "notes": ["The gradients are for atoms at rest. Vzz is the tensor's principal value of largest size. A coupling is the size of eQVzz/h, for the isotope's tabulated quadrupole moment Q (Stone, IAEA, INDC(NDS)-0833, 2021)."], "caution": "Some of these results are doubtful; see the notes after them.", "structure": {"cell": {"a": 5.874, "c": 6.074}, "sites": [["Y", "2d", "1/3", "2/3", 0.1415], ["Ag", "6i", 0.175, 0.825, 0.6773], ["Al", "1a", 0, 0, 0]], "relaxed_in": "r²SCAN", "starting_structure": "a calculated one from the Alexandria database"}, "values": {"sites": {"Y": {"Vzz_1e21_V_per_m2": 0.71, "asymmetry": 0.0}, "Ag": {"Vzz_1e21_V_per_m2": 3.42, "asymmetry": 0.05}, "Al": {"Vzz_1e21_V_per_m2": 0.12, "asymmetry": 0.0, "Vzz_axis": "along c", "isotope": "27Al", "quadrupole_coupling_size_MHz": 0.434, "highest_NQR_line_MHz": 0.13}}}, "ground_state": {"method": "r²SCAN", "program": "dft", "energy_above_hull_meV_per_atom": 66, "magnetic_order": "none"}, "notes_on_the_results": {"notes": ["By Löwdin's projections, Al's p orbital along the axis of Vzz holds 0.92 electrons, and the two across it 1.00 each on average. These counts move charge from anions to cations, so they compare only between sites with like neighbours, and to about 0.03 electron. In our tests an imbalance of under 0.2 electron followed the gradient poorly.", "At Y and Ag, a coarser mesh of k-points may change the gradient by up to a quarter, or by 0.04 × 10²¹ V/m² where it is small."]}, "run_times": {"this_property": ["r²SCAN single point with electric field gradients, 2 runs (9 atoms): 9 s (1,152 k-points) and 13 s (2,688 k-points) on 16 vCPUs (AMD EPYC).", "r²SCAN single point (9 atoms, 600 k-points): 21 s on 4 vCPUs (AMD EPYC).", "Together these used 7.3 vCPU-minutes."]}}